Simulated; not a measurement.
{"formula": "US2I2", "space_group": "C2/m", "property": "magnetic ground state among collinear orders", "method": {"name": "r²SCAN+rVV10", "program": "dft", "known_error": "On compounds of Ce, Yb and the actinides in our tests, it told rightly whether a magnet has a net moment or is an antiferromagnet in 29 of 41, and gave moments to 30 of 43 that have no magnetic order. Its competing phases and elements may have used any of our builds. Put on one zero, their energies agreed within 0.13 meV per atom in nine of ten, but about one magnetic run in fifty ended in another state."}, "notes": ["The moments are spins alone, and a site's is that within a sphere whose radius is about 0.4 of its atom's shortest bond.", "The values with spin–orbit coupling rest on a further run, with no atom moved and the spins started along c. All the others leave it out. A small change in an actinide's spin doesn't show that the coupling matters little.", "A partly filled 5f shell has several states in r²SCAN, and a calculation can end in one that is up to 0.1 eV per atom above the lowest, with another gap and another ranking of the magnetic orders.", "The moments on uranium are the spins alone, without the orbital moment, which opposes the spin and is usually as large or larger. The real moments on uranium, and their order, may be quite different, or they may vanish.", "The fillings of the 5f orbitals in these states weren't compared, so some of the difference between them may not be a coupling of the spins.", "r²SCAN puts the filled 5f levels of uranium too high and the empty ones too low, so the real gap may be much wider than r²SCAN's, as it was by 1.5 to 2 eV in our tests of three dioxides."], "caution": "Some of these results are doubtful; see the notes after them.", "values": {"magnetic_order": "antiferromagnetic", "kind_of_order_is_decided_in_this_method": true, "net_moment_μB_per_formula_unit": 0.0, "site_moments_μB": {"U": [1.95, -1.95]}, "with_spin_orbit": {"sizes_of_spin_moments_μB": {"U": 1.82}}, "without_it_on_the_same_k_points": {"sizes_of_spin_moments_μB": {"U": 1.95}}, "list_of_orders": [{"order": "the ground state's order (spins opposed in all of the U–U pairs at 3.67 Å, none at 4.71 Å and none at 7.48 Å)", "energy_meV_per_magnetic_atom": -3.1}, {"order": "spins opposed in all of the U–U pairs at 3.67 Å, none at 4.71 Å and all at 7.48 Å", "energy_meV_per_magnetic_atom": -2.8}, {"order": "spins opposed in all of the U–U pairs at 3.67 Å, half at 4.71 Å and none at 7.48 Å", "energy_meV_per_magnetic_atom": -2.3}, {"order": "spins opposed in all of the U–U pairs at 3.67 Å, half at 4.71 Å and all at 7.48 Å", "energy_meV_per_magnetic_atom": -2.3}, {"order": "parallel spins", "energy_meV_per_magnetic_atom": 0}]}, "structure": {"cell": {"a": 7.605, "b": 12.923, "c": 7.604, "beta": 111.11}, "sites": [["U", "4g", 0, 0.1422, 0], ["S", "4i", 0.1219, 0, 0.2895], ["S", "4i", 0.2884, 0, 0.1272], ["I", "8j", 0.2422, 0.1894, 0.7465]], "relaxed_in": "r²SCAN+rVV10", "starting_structure": "a calculated one, made by putting other elements into a structure from the Materials Project or the Crystallography Open Database and relaxing it with the learned potential PET-OMat"}, "ground_state": {"method": "r²SCAN+rVV10", "program": "dft", "energy_above_hull_meV_per_atom": 0}, "notes_on_the_results": {"notes": ["By their coarse meshes of k-points, the list's energies can be several meV off.", "Spins are opposed in all of the U–U pairs at 3.67 Å and in none at 4.71 Å. The spins form alternating (120) layers, 2.4 Å apart.", "This is the lowest state found from 19 collinear starts. The list's distances and energies, per U, are from rougher runs with fewer k-points, on the structure relaxed from parallel spins. With the two compared states relaxed and with the full k-points, this state lies 199 meV per U below parallel spins. The list leaves out further states, from −1.8 up.", "This order ends lower than in the list, after a relaxation that strains the crystal by up to 2.0% and shifts atoms by up to 0.08 Å."]}}